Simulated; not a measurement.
{"formula": "CaPb2O2Br2", "space_group": "C2/m", "property": "effective masses", "method": {"name": "r²SCAN+rVV10 without spin–orbit coupling or phonons, as the bare bands' conductivity masses, averaged over each edge's carriers at 300 K", "program": "The DFT code and BoltzTraP2 26.3.1", "known_error": "We have no test on bands as narrow as its holes', whose masses depend strongly on the functional, and whose real carriers often hop as small polarons, while in our tests the electrons' masses of 12 semiconductors were 8% off HSE06's."}, "notes": ["The layers lie in the ab plane.", "A carrier's mass is the harmonic mean over directions.", "The distance to the next band is the least at one k-point, among the states within 0.1 eV of the edge.", "Spin–orbit coupling on its heavy atoms can change the masses markedly.", "Coordinates of k are in the reciprocal axes of the conventional cell.", "The remaining notes are on the crystal's structure and ground state.", "The gap in r²SCAN+rVV10 is typically 20 to 30% too narrow, by our tests.", "With spin–orbit coupling a gap in r²SCAN+rVV10 is usually too narrow, so it needn't be nearer the real one than the gap without."], "values": {"electron_mass_mₑ": 0.47, "electron_masses_by_direction_mₑ": {"at 2° from a": 0.31, "along b": 0.49, "at 2° from the normal to the ab plane": 0.85}, "electron_mass_within_layers_mₑ": 0.38, "electron_density_of_states_mass_mₑ": 0.76, "effective_density_of_conduction_states_at_300_K_per_cm3": 1.7e+19, "conduction_bottom_at": "near k = (0.99, 0, −0.29)", "distance_to_the_next_conduction_band_eV": 0.37, "hole_mass_mₑ": 3.0, "hole_masses_by_direction_mₑ": {"at 13° from the normal to the ab plane": 1.7, "along b": 2.8, "at 13° from a": 32}, "hole_mass_within_layers_mₑ": 4.7, "hole_density_of_states_mass_mₑ": 4.0, "effective_density_of_valence_states_at_300_K_per_cm3": 2e+20, "valence_top_at": "zone-boundary point k = (0, 0, 0.5)", "distance_to_the_next_valence_band_eV": 0.3}, "structure": {"cell": {"a": 12.817, "b": 3.897, "c": 8.104, "beta": 124.68}, "sites": [["Ca", "2a", 0, 0, 0], ["Pb", "4i", 0.1845, 0, 0.7748], ["O", "4i", 0.1964, 0, 0.066], ["Br", "4i", 0.4251, 0, 0.6885]], "relaxed_in": "r²SCAN+rVV10", "starting_structure": "a calculated one, made by putting other elements into a structure from the Materials Project or the Crystallography Open Database and relaxing it with the learned potential PET-OMat"}, "ground_state": {"method": "r²SCAN+rVV10", "program": "dft", "energy_above_hull_meV_per_atom": 0, "magnetic_order": "none"}, "run_times": {"this_property": ["r²SCAN+rVV10 single point with band energies, 2 runs (7 atoms, 60 k-points): 8 s (bands at 1 k-point) and 18 s (bands at 104 k-points) on 4 vCPUs (Intel Xeon).", "r²SCAN+rVV10 single point with band energies, 4 runs (7 atoms, 60 k-points): from 4 s (bands at 262 k-points) to 13 s (bands at 320 k-points) on 16 vCPUs, summing to 29 s.", "BoltzTraP2, band interpolation and Boltzmann transport (7 atoms, 4 bands, 614 irreducible k-points): 10 s on 4 vCPUs (AMD EPYC).", "Together these used 10 vCPU-minutes."]}}